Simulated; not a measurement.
{"formula": "Y2AuAl", "space_group": "P4/mmm", "property": "plasma frequency and Fermi velocity", "method": {"name": "r²SCAN", "program": "The DFT code and BoltzTraP2 26.3.1", "known_error": "In our tests on 28 metals, its plasma frequencies missed the measured ones by 13% in the median and were mostly too high, most of all in the magnets Fe and FeSn, at 1.7 and 2.6 times the measured."}, "notes": ["BoltzTraP2 interpolated the bands from 504 irreducible k-points. The sums over the Fermi surface are at 300 K, without spin–orbit coupling. The plasma frequency is Drude's, unscreened. All electrons are taken to have one mean free path λ, which isn't calculated. Correlations that make electrons heavier are left out."], "structure": {"cell": {"a": 5.118, "c": 3.599}, "sites": [["Y", "2e", 0, 0.5, 0.5], ["Au", "1a", 0, 0, 0], ["Al", "1c", 0.5, 0.5, 0]], "relaxed_in": "r²SCAN", "starting_structure": "a calculated one from the Alexandria database"}, "values": {"plasma_frequency_eV": 4.39, "rms_fermi_velocity_1e5_m_per_s": 5.2, "resistivity_times_mean_free_path_1e-16_ohm_m2": 14.0, "lowest_plasma_frequency_eV": 4.34, "highest_plasma_frequency_eV": 4.5, "resistivity_times_mean_free_path_along_best_axis_1e-16_ohm_m2": 13.6, "resistivity_times_mean_free_path_along_worst_axis_1e-16_ohm_m2": 14.2}, "ground_state": {"method": "r²SCAN", "program": "dft", "energy_above_hull_meV_per_atom": 88, "magnetic_order": "none"}, "notes_on_the_results": {"notes": ["The plasma frequency is 4.34 eV in the ab plane and 4.50 along c, with a root mean square of 4.39. On their own k-mesh, these sums have 0.64 states per eV and atom at the Fermi level.", "The resistivity times λ is 14.2 × 10⁻¹⁶ Ω m² in the ab plane and 13.6 along c, with a harmonic mean of 14.0.", "The remaining notes are on the crystal's structure and ground state.", "Another structure of this formula, one from Alexandria in space group Amm2, lies 57 meV per atom below the crystal."]}, "run_times": {"this_property": ["r²SCAN single point with band energies, 5 runs (4 atoms, 448 k-points): from 5 s (bands at 90 k-points) to 7 s (bands at 210 k-points) on 4 vCPUs (AMD EPYC), summing to 30 s.", "BoltzTraP2, band interpolation and Boltzmann transport, 3 runs (4 atoms, 5 bands): from 6 s (90 irreducible k-points) to 7 s (504 irreducible k-points) on 4 vCPUs (AMD EPYC), summing to 20 s.", "Together these used 3.3 vCPU-minutes."]}}